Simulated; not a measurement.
{"formula": "La2MnPt3Si4", "space_group": "P-4m2", "property": "electric field gradients and quadrupole couplings", "method": {"name": "r²SCAN", "program": "dft", "known_error": "These runs use the DFT code's usual PAW data, as the ground state did."}, "notes": ["The gradients are for atoms at rest. Vzz is the tensor's principal value of largest size. A coupling is the size of eQVzz/h, for the isotope's tabulated quadrupole moment Q (Stone, IAEA, INDC(NDS)-0833, 2021). A site's number counts its element's sites in the structure's order.", "Spin–orbit coupling is left out, which can move the gradients at and beside Pt. In our tests it moved some heavy elements' by next to nothing, and Bi's in Bi₂Se₃ by over half.", "The remaining notes are on the crystal's structure and ground state.", "r²SCAN can give a metal moments that are too large, or that the real one lacks, and can choose the wrong order."], "caution": "Some of these results are doubtful; see the notes after them.", "values": {"sites": {"La": {"Vzz_1e21_V_per_m2": 4.83, "asymmetry": 0.08, "isotope": "139La", "quadrupole_coupling_size_MHz": 24.0, "highest_NQR_line_MHz": 5.15}, "Mn": {"Vzz_1e21_V_per_m2": -2.52, "asymmetry": 0.56, "isotope": "55Mn", "quadrupole_coupling_size_MHz": 20.1, "highest_NQR_line_MHz": 5.71}, "Pt1": {"Vzz_1e21_V_per_m2": -7.33, "asymmetry": 0.08, "Vzz_axis": "along c"}, "Pt2": {"Vzz_1e21_V_per_m2": -3.61, "asymmetry": 0.8}, "Si1": {"Vzz_1e21_V_per_m2": -2.87, "asymmetry": 0.01}, "Si2": {"Vzz_1e21_V_per_m2": -3.0, "asymmetry": 0.05}, "Si3": {"Vzz_1e21_V_per_m2": -2.06, "asymmetry": 0.21}}}, "structure": {"cell": {"a": 4.238, "c": 10.215}, "sites": [["La", "2g", 0, 0.5, 0.2553], ["Mn", "1a", 0, 0, 0], ["Pt", "1b", 0.5, 0.5, 0], ["Pt", "2g", 0, 0.5, 0.6182], ["Si", "1c", 0.5, 0.5, 0.5], ["Si", "1d", 0, 0, 0.5], ["Si", "2g", 0, 0.5, 0.8627]], "relaxed_in": "r²SCAN", "starting_structure": "a calculated one from the Alexandria database"}, "ground_state": {"method": "r²SCAN", "program": "dft", "energy_above_hull_meV_per_atom": 0, "magnetic_order": "antiferromagnetic"}, "notes_on_the_results": {"notes": ["By Löwdin's projections in the DFT code, Pt1's d orbitals hold 8.97 electrons, and dxy + dx²−y² − (dxz + dyz)/2 − dz² is 0.00, with z along the axis of Vzz; Pt2's d orbitals hold 8.90 electrons, and dxy + dx²−y² − (dxz + dyz)/2 − dz² is −0.05, with z along the axis of Vzz. These counts move charge from anions to cations, so they compare only between sites with like neighbours, and to about 0.03 electron. A positive imbalance makes Vzz more positive, but uneven p orbitals, which aren't counted, often outweigh it.", "The gradient at Pt1 and Pt2 is what is left of large parts that cancel.", "At La, Mn, Si1, Si2 and Si3, a coarser mesh of k-points may change the gradient by up to a quarter, or by 0.04 × 10²¹ V/m² where it is small.", "We haven't compared a gradient at Pt1 and Pt2 with measurement, so the known error doesn't cover it.", "The gradients are those of the magnetic state, whose order, uneven filling of the orbitals or slight distortion can give a site a gradient or an asymmetry that the structure's symmetry forbids. Where it makes a site's atoms differ, the largest is given. Vzz runs from −3.61 to +2.57 at Pt2 and from +4.48 to +4.83 at La. An NQR line leaves out the hyperfine field of that order, which would split it.", "The remaining notes are on the crystal's structure and ground state.", "In its magnetic order, a distortion shifts atoms by up to 0.01 Å, which is averaged out in the structure that is given."]}, "run_times": {"this_property": ["r²SCAN single point with electric field gradients (20 atoms, 528 k-points, spin-polarised): 2.5 min on 16 vCPUs (Intel Xeon).", "r²SCAN single point with electric field gradients on a coarser k-mesh as a check (20 atoms, 240 k-points, spin-polarised): 67 s on 16 vCPUs (Intel Xeon).", "r²SCAN single point (20 atoms, 240 k-points, spin-polarised): 77 s on 16 vCPUs (AMD EPYC).", "Together these used 79 vCPU-minutes."]}}